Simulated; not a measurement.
{"formula": "InAlP2", "space_group": "P-4m2", "property": "a dopant's or impurity's charge states, levels and formation energy", "of": {"defect": "Nb on In's site"}, "series": ["Guests on In's site in InAlP2 (P-4m2)", "Nb on In's site in different crystals"], "results": {"r²SCAN": {"method": {"name": "r²SCAN supercell at one k-point, searched from several starting structures in PBEsol, corrected for its size, and set against HSE06's band edges, with the energies of the states that are stable or nearly so from a larger supercell of 96 atoms", "program": "VASP 6.6.1 for the supercells and the alignment of the band edges, and our DFT code for the host's permittivities, gap in HSE06 and competing phases, with our own scripts for the search, the relaxations and the size correction", "known_error": "As it's run here, against 33 measured levels of 4d and 5d metals on a site (21 in Si or Ge), this method was 0.18 eV off on average, or 14% of the gap (35% at worst), and mostly too high, where guessing mid-gap is 26% off. Any that it didn't find in the gap (5) count as at its edge. That passed our mark. The tests of the method as it's run here weren't blind: the calculation, and our rules for which values count, were refined after results on those cases had been seen, though nothing was fitted to them. Formation energies were checked only for 8 interstitial 3d metals in Si, and were 0.43 eV (16%) from measured ones on average, and mostly too low.", "formation_energies": "They are VASP's, all shifted by under 0.01 eV, which is our DFT code's difference from it on single points at a charge of 0, each with its own elements. That is because VASP's PAW files here are lighter."}, "values": {"host_band_gap_in_HSE06_eV": 2.27, "stable_charges": [2, 1, 0, -1], "transition_levels": [{"charges": "+2/+1", "above_valence_band_eV": 0.26, "below_conduction_band_eV": 2.0}, {"charges": "+1/0", "above_valence_band_eV": 0.95, "below_conduction_band_eV": 1.32}, {"charges": "0/-1", "above_valence_band_eV": 2.2, "below_conduction_band_eV": 0.06}], "formation_energy_with_fermi_level_at_valence_band_top_eV": {"+2": 1.39, "+1": 1.65, "0": 2.6, "-1": 4.8, "-2": 7.57}, "formation_energy_with_fermi_level_in_mid_gap_eV": 2.6, "growth_for_these_energies": {"favours_the_defect": "most", "chemical_potentials_from_elements_at_0_K_eV": {"Nb": -1.45, "In": 0.0}, "in_equilibrium_with": ["the phases into which the crystal would decompose, in its place", "solid InP from the Materials Project", "solid NbP from the Materials Project"]}, "unpaired_electrons": {"+2": 0, "+1": 1, "0": 2, "-1": 3}, "capture_of_a_carrier": {"charge_before": 1, "captures": "electron", "zero_phonon_line_eV": 1.32, "relaxation_energy_eV": 0.14, "mean_phonon_energy_meV": 36, "huang_rhys_factor": 4.0, "classical_barrier_to_nonradiative_capture_eV": 2.46, "emission_peak_if_radiative_eV": 1.18, "emission_width_at_300_K_eV": 0.22}}, "bader_charges": {"method": "Bader's partition of r²SCAN's density in our DFT code, on VASP's structures and spins, in units of e. They are usually much smaller than formal charges.", "by_the_cell's_charge": {"+2": {"guest": 1.62, "atom_that_it_replaces": 0.97, "nearest_neighbours": [{"element": "P", "count": 4, "mean_charge": -1.5, "in_the_perfect_crystal": -1.59}]}, "+1": {"guest": 1.5, "atom_that_it_replaces": 0.97, "nearest_neighbours": [{"element": "P", "count": 4, "mean_charge": -1.59, "in_the_perfect_crystal": -1.59}]}, "0": {"guest": 1.34, "atom_that_it_replaces": 0.97, "nearest_neighbours": [{"element": "P", "count": 4, "mean_charge": -1.65, "in_the_perfect_crystal": -1.59}]}, "−1": {"guest": 1.22, "atom_that_it_replaces": 0.97, "nearest_neighbours": [{"element": "P", "count": 4, "mean_charge": -1.71, "in_the_perfect_crystal": -1.59}]}}}, "second_code": {"method": "Our DFT code repeated the stable states in r²SCAN as single points on VASP's structures and spins, with its own PAW files and its own energies of the elements. It then searched each for a lower electronic state, with the spin free and the atoms held. The structures, the band edges, any change in a larger supercell and any hydrogen-like estimate are taken from the first calculation, so those aren't checked.", "levels_above_valence_band": {"(+2/+1)": {"VASP_eV": 0.26, "dft_eV": 0.28, "difference_as_percent_of_the_gap": 0.5}, "(+1/0)": {"VASP_eV": 0.95, "dft_eV": 0.94, "difference_as_percent_of_the_gap": -0.2}, "(0/−1)": {"VASP_eV": 2.2, "dft_eV": 2.2, "difference_as_percent_of_the_gap": 0.0}}, "formation_energy_from_the_elements_in_mid_gap": {"VASP_eV": 1.15, "dft_eV": 1.15, "difference_as_percent": -0.3}, "search_by_charge": {"+2": "It found no state more than 0.05 eV lower.", "+1": "It found no state more than 0.05 eV lower.", "0": "It found no state more than 0.05 eV lower.", "−1": "It found no state more than 0.05 eV lower."}}, "g0w0": {"method": "Our DFT code ran G₀W₀ from r²SCAN, without spin–orbit coupling, on the host's own cell, with a k-mesh of 4×4×3, and on the defect's closed shells, with the supercell's 48 sites and one k-point. A closed shell's quasiparticle gives the level with the atoms held, and our own code corrects that for the cell's size, taking its charge as a point. VASP's energy of the relaxation that follows is added where an electron leaves, and subtracted where one arrives. A level that takes several electrons at once is the mean of its steps. These levels weren't converged in the cell's size or checked against measurements, and a d or f level can depend strongly on the functional from which G₀W₀ starts.", "host's_gap_eV": 2.49, "levels": {"(+2/+1)": {"r²SCAN's_level_as_percent_of_HSE06's_gap": 12, "G₀W₀'s_level_above_its_valence_band_eV": 0.41, "as_percent_of_its_gap": 16, "steps": [{"from_charge": 2, "to_charge": 1, "G₀W₀'s_level_with_the_atoms_held_eV": 0.53, "r²SCAN's_relaxation_energy_eV": 0.15, "change_in_a_larger_supercell_eV": 0.04}]}}}}, "HSE06": {"method": {"name": "HSE06 supercell at one k-point, with the atoms relaxed from where r²SCAN left them after a search in PBEsol, and corrected for its size, with r²SCAN's changes of energy in a larger supercell of 96 atoms", "program": "Our DFT code, after the semilocal runs in VASP 6.6.1, with our own scripts for the search, the relaxations and the size correction", "known_error": "As it's run here, against 33 measured levels of 4d and 5d metals on a site (21 in Si or Ge), this method was 0.12 eV off on average, or 10% of the gap (32% at worst), and mostly too high, where guessing mid-gap is 26% off. Any that it didn't find in the gap (6) count as at its edge. That passed our mark. The tests of the method as it's run here weren't blind: the calculation, and our rules for which values count, were refined after results on those cases had been seen, though nothing was fitted to them."}, "values": {"host_band_gap_eV": 2.27, "stable_charges": [2, 1, 0, -1], "transition_levels": [{"charges": "+2/+1", "above_valence_band_eV": 0.11, "below_conduction_band_eV": 2.15}, {"charges": "+1/0", "above_valence_band_eV": 0.87, "below_conduction_band_eV": 1.4}, {"charges": "0/-1", "above_valence_band_eV": 2.16, "below_conduction_band_eV": 0.1}], "capture_of_a_carrier": {"charge_before": 1, "captures": "electron", "zero_phonon_line_eV": 1.4, "relaxation_energy_eV": 0.16, "mean_phonon_energy_meV": 39, "huang_rhys_factor": 4.1, "classical_barrier_to_nonradiative_capture_eV": 2.4, "emission_peak_if_radiative_eV": 1.24, "emission_width_at_300_K_eV": 0.23}}}, "DD-RSH-CAM": {"method": {"name": "DD-RSH-CAM supercell at one k-point, with the atoms relaxed from where r²SCAN left them after a search in PBEsol, and corrected for its size, with r²SCAN's changes of energy in a larger supercell of 96 atoms", "program": "Our DFT code, after the semilocal runs in VASP 6.6.1, with our own scripts for the search, the relaxations and the size correction", "known_error": "As it's run here, against 31 measured levels of 4d and 5d metals on a site (21 in Si or Ge), this method was 0.17 eV off on average, or 13% of the gap (32% at worst), and mostly too high, where guessing mid-gap is 25% off. Any that it didn't find in the gap (6) count as at its edge. That passed our mark. It gave no value for 2 more. The tests of the method as it's run here weren't blind: the calculation, and our rules for which values count, were refined after results on those cases had been seen, though nothing was fitted to them."}, "values": {"host_band_gap_eV": 2.38, "stable_charges": [2, 1, 0, -1], "transition_levels": [{"charges": "+2/+1", "above_valence_band_eV": 0.16, "below_conduction_band_eV": 2.22}, {"charges": "+1/0", "above_valence_band_eV": 0.91, "below_conduction_band_eV": 1.47}, {"charges": "0/-1", "above_valence_band_eV": 2.23, "below_conduction_band_eV": 0.15}], "capture_of_a_carrier": {"charge_before": 1, "captures": "electron", "zero_phonon_line_eV": 1.47, "relaxation_energy_eV": 0.16, "mean_phonon_energy_meV": 39, "huang_rhys_factor": 4.0, "classical_barrier_to_nonradiative_capture_eV": 2.76, "emission_peak_if_radiative_eV": 1.31, "emission_width_at_300_K_eV": 0.23}}}}, "agreement": "The functionals r²SCAN, HSE06 and DD-RSH-CAM agree that this defect can turn positive (a donor level) or negative (an acceptor level), and that it is stable at a charge of +2, +1, 0 and −1. A level counts here however deep it is, and needn't dope the crystal. Of the levels that can be compared, (+2/+1) differs most: r²SCAN, HSE06 and DD-RSH-CAM put it 11%, 5% and 7% of the way up their gaps, and differ by 6% of the gap. These results aren't independent: the hybrids start from r²SCAN's structures and spins, or from each other's, and try no other charge, and r²SCAN takes HSE06's band edges.", "formation_energy_from_the_elements_in_mid_gap": {"about": "The guest comes from its element at 0 K, and any atom that it replaces returns to its own, so no compound limits their chemical potentials. The Fermi level is in the middle of HSE06's gap, and each method has its own lowest charge there. The elements have r²SCAN's structures and magnetic orders in each method, but for weak moments and moves worth under 0.05 eV, and any change that r²SCAN found in a larger supercell is added in each. Unless it's noted otherwise, the r²SCAN and rev-vdW-DF2 values are VASP's, shifted by our DFT code's difference from it on single points in r²SCAN. The HSE06 value comes from the same code and supercells as its levels, with no dispersion forces. The rev-vdW-DF2 value comes from single points in VASP on r²SCAN's structures and spins, at each charge within 0.5 eV of the lowest in r²SCAN. HSE06's and rev-vdW-DF2's formation energies haven't been checked against measurements. HSE06's value rests on elemental Nb, and a hybrid is poorly suited to a metal with partly filled d bands.", "r²SCAN": {"program": "VASP, shifted towards our DFT code", "charge": 0, "energy_eV": 1.15}, "HSE06": {"program": "our DFT code", "charge": 0, "energy_eV": 1.07, "by_charge_with_fermi_level_at_valence_band_top_eV": {"+2": 0.08, "+1": 0.2, "0": 1.07, "−1": 3.23}}, "rev-vdW-DF2": {"program": "VASP, shifted towards our DFT code", "charge": 0, "energy_eV": 1.35}, "agreement": {"on_the_sign": "they agree", "spread_eV": 0.28, "spread_as_percent_of_the_mean_size": 24}}, "explaining_quantities": {"about": "These are for the first supercell, and the charges that came out stable, except those whose energy is only an estimate. Each functional relaxes from the last one's structure, and stops once it's predicted to gain under 8 meV more (16 in r²SCAN, after its first step), so distances may be a few hundredths of an Å off its own minimum, or still the last one's. One k-point can split bonds that should be equal, by as much as 6% for a soft centre in a narrow gap, and so a splitting of that size doesn't show a real distortion. A guest's move off its site may be false too. Orbitals are Kohn–Sham ones at the supercell's one k-point, which misses the band edges, and count from that functional's own valence-band top with no correction for the cell's charge, so they aren't transition levels. The nearest atoms needn't all be bonded.", "host_band_edges_on_r²SCAN's_structure_with_the_mean_potentials_aligned": {"r²SCAN": {"valence_band_top_eV": 0.0, "conduction_band_bottom_eV": 1.92}, "HSE06": {"valence_band_top_eV": -0.27, "conduction_band_bottom_eV": 2.0}}, "host_static_permittivity_in_r²SCAN_principal_values": [10.9, 10.9, 11.0], "r²SCAN": {"moments_and_shares": "within VASP's atomic spheres", "nearest_atoms_of_the_replaced_atom_Å": {"P": [2.54, 2.54, 2.54, 2.54]}, "by_charge": {"+2": {"nearest_atoms_Å": {"P": [2.43, 2.43, 2.44, 2.44]}, "guest_off_its_site_Å": 0.03, "largest_move_of_a_host_atom_Å": 0.14, "the_cell's_moment_μB": 0, "highest_filled_orbital": {"eV": -0.45, "percent_on_the_guest": 1}, "lowest_empty_orbital": {"eV": 0.57, "percent_on_the_guest": 80}}, "+1": {"nearest_atoms_Å": {"P": [2.46, 2.46, 2.47, 2.47]}, "guest_off_its_site_Å": 0.02, "largest_move_of_a_host_atom_Å": 0.11, "the_cell's_moment_μB": 1, "moment_on_the_guest_μB": 0.73, "highest_filled_orbital": {"eV": 0.25, "percent_on_the_guest": 78}, "lowest_empty_orbital": {"eV": 0.83, "percent_on_the_guest": 70}}, "0": {"nearest_atoms_Å": {"P": [2.48, 2.49, 2.49, 2.49]}, "guest_off_its_site_Å": 0.01, "largest_move_of_a_host_atom_Å": 0.06, "the_cell's_moment_μB": 2, "moment_on_the_guest_μB": 1.29, "highest_filled_orbital": {"eV": 0.71, "percent_on_the_guest": 71}, "lowest_empty_orbital": {"eV": 1.78, "percent_on_the_guest": 56}}, "-1": {"nearest_atoms_Å": {"P": [2.49, 2.49, 2.5, 2.51]}, "guest_off_its_site_Å": 0.02, "largest_move_of_a_host_atom_Å": 0.09, "the_cell's_moment_μB": 3, "moment_on_the_guest_μB": 1.53, "highest_filled_orbital": {"eV": 1.68, "percent_on_the_guest": 59}, "lowest_empty_orbital": {"eV": 2.1, "percent_on_the_guest": 21}}}}, "HSE06": {"moments_and_shares": "Hirshfeld's and Voronoi's, in our DFT code", "nearest_atoms_of_the_replaced_atom_Å": {"P": [2.54, 2.54, 2.54, 2.54]}, "by_charge": {"+2": {"nearest_atoms_Å": {"P": [2.4, 2.41, 2.41, 2.41]}, "guest_off_its_site_Å": 0.02, "largest_move_of_a_host_atom_Å": 0.16, "the_cell's_moment_μB": 0, "highest_filled_orbital": {"eV": -0.48, "percent_on_the_guest": 1}, "lowest_empty_orbital": {"eV": 1.06, "percent_on_the_guest": 56}}, "+1": {"nearest_atoms_Å": {"P": [2.43, 2.43, 2.44, 2.44]}, "guest_off_its_site_Å": 0.02, "largest_move_of_a_host_atom_Å": 0.13, "the_cell's_moment_μB": 1, "moment_on_the_guest_μB": 0.82, "highest_filled_orbital": {"eV": 0.0, "percent_on_the_guest": 50}, "lowest_empty_orbital": {"eV": 1.34, "percent_on_the_guest": 49}}, "0": {"nearest_atoms_Å": {"P": [2.46, 2.47, 2.47, 2.47]}, "guest_off_its_site_Å": 0.01, "largest_move_of_a_host_atom_Å": 0.08, "the_cell's_moment_μB": 2, "moment_on_the_guest_μB": 1.49, "highest_filled_orbital": {"eV": 0.57, "percent_on_the_guest": 50}, "lowest_empty_orbital": {"eV": 2.17, "percent_on_the_guest": 27}}, "-1": {"nearest_atoms_Å": {"P": [2.48, 2.48, 2.49, 2.49]}, "guest_off_its_site_Å": 0.03, "largest_move_of_a_host_atom_Å": 0.11, "the_cell's_moment_μB": 3, "moment_on_the_guest_μB": 1.89, "highest_filled_orbital": {"eV": 1.67, "percent_on_the_guest": 35}, "lowest_empty_orbital": {"eV": 2.5, "percent_on_the_guest": 8}}}}, "DD-RSH-CAM": {"moments_and_shares": "Hirshfeld's and Voronoi's, in our DFT code", "nearest_atoms_of_the_replaced_atom_Å": {"P": [2.54, 2.54, 2.54, 2.54]}, "by_charge": {"+2": {"nearest_atoms_Å": {"P": [2.4, 2.4, 2.41, 2.41]}, "guest_off_its_site_Å": 0.03, "largest_move_of_a_host_atom_Å": 0.17, "the_cell's_moment_μB": 0, "highest_filled_orbital": {"eV": -0.47, "percent_on_the_guest": 1}, "lowest_empty_orbital": {"eV": 1.26, "percent_on_the_guest": 55}}, "+1": {"nearest_atoms_Å": {"P": [2.44, 2.44, 2.44, 2.45]}, "guest_off_its_site_Å": 0.02, "largest_move_of_a_host_atom_Å": 0.13, "the_cell's_moment_μB": 1, "moment_on_the_guest_μB": 0.84, "highest_filled_orbital": {"eV": -0.12, "percent_on_the_guest": 45}, "lowest_empty_orbital": {"eV": 1.52, "percent_on_the_guest": 49}}, "0": {"nearest_atoms_Å": {"P": [2.46, 2.46, 2.47, 2.47]}, "guest_off_its_site_Å": 0.01, "largest_move_of_a_host_atom_Å": 0.09, "the_cell's_moment_μB": 2, "moment_on_the_guest_μB": 1.51, "highest_filled_orbital": {"eV": 0.45, "percent_on_the_guest": 48}, "lowest_empty_orbital": {"eV": 2.32, "percent_on_the_guest": 25}}, "-1": {"nearest_atoms_Å": {"P": [2.47, 2.48, 2.48, 2.49]}, "guest_off_its_site_Å": 0.02, "largest_move_of_a_host_atom_Å": 0.11, "the_cell's_moment_μB": 3, "moment_on_the_guest_μB": 1.89, "highest_filled_orbital": {"eV": 1.65, "percent_on_the_guest": 33}, "lowest_empty_orbital": {"eV": 2.62, "percent_on_the_guest": 7}}}}}, "structure": {"host": {"relaxed_in": "r²SCAN", "relaxed_by": "our DFT code", "cell": {"a": 4.016, "c": 5.694}, "sites": [["In", "1a", 0, 0, 0], ["Al", "1c", 0.5, 0.5, 0.5], ["P", "2g", 0, 0.5, 0.2724]], "starting_structure": "a calculated one, made by putting other elements into a structure from the Materials Project or the Crystallography Open Database and relaxing it with the learned potential PET-OMat"}, "defect_in_r²SCAN": {"supercell_vectors_Å": [[-4.016, -8.033, -5.694], [4.016, -8.033, 5.694], [-8.033, 4.016, 5.694]], "the_16_nearest_atoms_from_the_guest_by_charge_Å": {"+2": [["P", 1.9, 0.01, -1.5], ["P", -1.9, 0.0, -1.52], ["P", 0.02, -1.95, 1.46], ["P", -0.01, 1.94, 1.47], ["Al", 2.05, 1.97, 2.83], ["Al", -2.04, -2.0, 2.83], ["In", -4.03, 0.01, 0.04], ["Al", 2.07, -1.99, 2.84], ["Al", -2.06, 1.99, 2.85], ["In", 4.04, 0.0, 0.03], ["Al", 1.98, -2.05, -2.88], ["Al", -1.96, 2.06, -2.89], ["Al", -1.97, -2.06, -2.89], ["In", 0.03, 4.07, -0.07], ["In", 0.0, -4.07, -0.09], ["Al", 2.0, 2.07, -2.88]], "+1": [["P", -1.91, -0.01, -1.56], ["P", 1.91, 0.01, -1.56], ["P", 0.0, -1.95, 1.51], ["P", -0.01, 1.95, 1.52], ["In", -3.99, 0.0, 0.01], ["In", 3.99, 0.0, 0.02], ["In", 0.03, 4.02, -0.05], ["Al", 2.03, 1.99, 2.84], ["In", -0.01, -4.02, -0.05], ["Al", -2.03, -2.0, 2.84], ["Al", 2.04, -2.0, 2.84], ["Al", -2.05, 2.0, 2.85], ["Al", 1.99, -2.03, -2.88], ["Al", -1.98, 2.04, -2.88], ["Al", -1.99, -2.05, -2.89], ["Al", 2.01, 2.04, -2.88]], "0": [["P", 0.0, -1.97, 1.51], ["P", -0.01, 1.97, 1.51], ["P", 1.96, 0.01, -1.54], ["P", -1.95, 0.0, -1.55], ["In", -4.0, 0.0, -0.01], ["In", 4.01, 0.0, -0.01], ["In", 0.0, -4.01, -0.02], ["Al", 2.01, 2.0, 2.84], ["In", 0.01, 4.02, -0.02], ["Al", 2.02, -2.0, 2.84], ["Al", -2.01, -2.0, 2.84], ["Al", -2.02, 2.01, 2.84], ["Al", 2.0, -2.01, -2.86], ["Al", -1.99, 2.02, -2.87], ["Al", -2.0, -2.02, -2.86], ["Al", 2.01, 2.02, -2.86]], "-1": [["P", 0.02, -1.94, 1.56], ["P", 0.02, 1.94, 1.57], ["P", -1.93, -0.01, -1.59], ["P", 1.94, -0.01, -1.59], ["In", -3.95, -0.01, -0.04], ["In", 0.01, -3.96, 0.01], ["In", 0.02, 3.96, 0.01], ["In", 3.96, 0.01, -0.04], ["Al", -1.99, -2.0, 2.85], ["Al", -1.98, 2.0, 2.85], ["Al", -1.99, 1.99, -2.88], ["Al", -1.99, -2.01, -2.88], ["Al", 2.02, -2.01, 2.87], ["Al", 2.01, 1.99, -2.88], ["Al", 2.02, 2.01, 2.87], ["Al", 2.02, -2.0, -2.89]]}}}, "notes": {"on all the methods": ["Charges from +2 to −4 were calculated, in a supercell of 48 atoms whose images lie 10.6 Å apart. There, at one mean-value k-point, away from Γ, VASP relaxed 45 defect structures with PBEsol, and then, with r²SCAN, the best at each charge that the defect held. A relaxation stops, often at its first step in the second functional, once it is predicted to gain under 4 meV more in the first or 8 meV in the second (16 after its first step), and that gain is counted. One that runs out of steps may have up to 50 meV left. The size correction (after Kumagai and Oba) uses a static permittivity of 10.9 to 11.0 by axis. Of the structures in PBEsol, 16 began from random distortions, at charges of +2, +1, 0 and −1. Where PBEsol left other forms near the best there, the lowest few were relaxed in r²SCAN too. That stage found no clearly lower state that is counted.", "Only the nearest neighbours are listed, so longer bonds may be left out.", "Every value leaves out spin–orbit coupling, which in r²SCAN narrows the host's gap by 0.05 eV (3%).", "The host was relaxed with its symmetry kept. On a coarser k-mesh that both codes took, VASP's gap with the supercell's PAW files differs from our DFT code's in HSE06 by +0.003 eV (+0.1%), and in DD-RSH-CAM by +0.011 eV (+0.5%).", "DD-RSH-CAM's share of exact exchange comes from the electronic permittivity in r²SCAN, and wasn't made self-consistent. Fitted to the screening in the random-phase approximation on r²SCAN's bands, its inverse range is 1.22 Å⁻¹.", "The search can still miss a lower structure. In 91 settled defects of a random sample, twelve further random starting structures at each charge that they held lowered the least energy at some Fermi level by over 0.1 eV in 11, in r²SCAN's first supercell. The median of those falls was 0.4 eV (17% of the gap), and the largest 1.9 eV. Counting unstable charges too, 27 of 424 states fell by over 0.1 eV. This record's values include no such further random structures.", "To scale any error here, 0.1 eV is 4.4% of this crystal's gap in HSE06. The tests and other runs of ours that the methods' notes cite mostly used earlier builds of the programs."], "on r²SCAN": ["Aligned by the mean electrostatic potential, HSE06's valence-band top lies 0.27 eV below r²SCAN's, and its conduction-band bottom 0.08 eV above r²SCAN's, whose gap is 1.92 eV with the supercell's settings. Unless it is said below, a deep level stays put while those edges move, so its depth changes by that edge's shift.", "With r²SCAN, VASP also relaxed the states that are stable or nearly so in a larger supercell, of 96 atoms whose images lie 13.9 Å apart, and corrected them likewise. That changed their energies by +0.01 eV at +2, +0.05 eV at +1, +0.12 eV at 0 and +0.20 eV at −1. The results include those changes, while the structures and the relaxation that follows a capture are the first cell's. Any other charge takes the change of the nearest one that was repeated. Counting from the valence-band top, the first cell alone gave (+2/+1) at 0.23 eV; (+1/0) at 0.88 eV; (0/−1) at 2.12 eV. A still larger cell might move the formation energy by up to as much again, either way.", "At a charge of +2, it has 4 P at 2.43 Å, where In had 4 P at 2.54 Å. At a charge of +1, with one unpaired electron and 83% of the atoms' spin on one Nb, it has 4 P at 2.47 Å, where In had 4 P at 2.54 Å. At a charge of 0, with two unpaired electrons and 82% of the atoms' spin on one Nb, it has 4 P at 2.49 Å, where In had 4 P at 2.54 Å. At a charge of −1, with three unpaired electrons and 79% of the atoms' spin on one Nb, it has 4 P at 2.50 Å, where In had 4 P at 2.54 Å.", "These energies put the crystal 14 meV per atom above its competing phases of other formulas, which is within the functional's error, so it is taken as level with them, which narrows the chemical potentials' range or fixes them.", "At a charge of +1 the defect can capture an electron from the conduction-band bottom, which frees 1.32 eV. The atoms then move, by 1.1 amu^½ Å in mass-weighted distance, and give 0.14 eV to phonons, so the emission peaks at 1.18 eV. Of that relaxation, 0.05 eV is the correction for the cell's size, mostly for the ions' polarisation beyond it. The motion and its forces are only those within the cell. By the forces that set off that motion, the phonons' mean energy is 36 meV, and so the Huang–Rhys factor is 4.0. That makes the band 0.17 eV wide at half its height in the cold, and 0.22 eV at 300 K. The two states' parabolas cross 2.5 eV up, which is the classical barrier to capture without light. Any error in HSE06's gap passes into these energies. Stiff modes rule the phonons' mean energy, so the Huang–Rhys factor is a lower bound. This isn't the light of a transition within Nb's own d or f shells, which wasn't calculated. In our tests of an earlier version of this method in GaN, emission peaks were 0.15 to 0.9 eV too low, or 4 to 26% of its gap.", "Where Nb has a partly filled d or f shell, its levels are less sure, since r²SCAN misplaces such a shell. That near the valence-band top, and at so high a charge, (+2/+1) may not lie in the gap at all, given the error of the correction for the cell's size.", "With the Fermi level at the valence-band top, the formation energy is 10.69 eV at a charge of −3 and 14.27 eV at −4. By these runs those charges are never stable, and in a larger cell the defect may not keep them.", "At a charge of −2, where it isn't stable, the last carriers may be the band's own, which only so small a cell holds near the defect. The level (+2/+1) lies inside r²SCAN's own valence band, and would leave the gap if it moved with that edge to HSE06's. The level (0/−1) lies inside r²SCAN's own conduction band, and would leave the gap if it moved with that edge to HSE06's. The level (0/−1) lies so near the conduction-band bottom that the charge −1 may not be stable.", "The chemical potentials rest on energies at 0 K in r²SCAN, by our DFT code, of the elements, the host and any competing phases, each relaxed within its symmetry and searched for lower magnetic states in small cells. Those phases were picked from lists of known and predicted crystals by earlier calculations and learned potentials' estimates, so one may have been missed. Unmeasured cells that seem to be only the host with a little of the guest weren't counted.", "The formation energy depends only on the difference between the two chemical potentials, and other pairs may give the same."], "on HSE06": ["Our DFT code then relaxed the perfect cell and seven of the defect's structures in HSE06, on the same lattice. The perfect cell's atoms hardly moved. The valence-band top and the gap of 2.27 eV are HSE06's by our DFT code for the crystal's own cell, whose atoms were relaxed likewise, but on a k-mesh and with its symmetry kept. That hardly changed the gap.", "At each structure's end our DFT code searched for a lower electronic state, with the net spin free. The atoms were held in that search, so it can miss a state that is lower only once they have moved. At a charge of −4 the state that counts is that search's, with two unpaired electrons, and lies 0.08 eV below the state with no net spin from which the search began, which is part of its gain on relaxing.", "With r²SCAN, VASP also relaxed the states that are stable or nearly so in a larger supercell, of 96 atoms whose images lie 13.9 Å apart, and corrected them likewise. That changed their energies by +0.01 eV at +2, +0.05 eV at +1, +0.12 eV at 0 and +0.20 eV at −1. HSE06 wasn't run in that cell, and its energies at those charges are given the same changes. Any other charge takes the change of the nearest one that was repeated.", "As the Fermi level rises through the gap, the defect's charge goes from +2 to +1, then 0, then −1. (+2/+1) lies 0.11 eV above the valence-band top and 2.15 eV below the conduction-band bottom. (+1/0) lies 0.87 eV above the valence-band top and 1.40 eV below the conduction-band bottom. (0/−1) lies 2.16 eV above the valence-band top and 0.10 eV below the conduction-band bottom.", "Counting from the valence-band top, the study from r²SCAN's energies, in the same gap, has (+2/+1) at 0.26 eV; (+1/0) at 0.95 eV; (0/−1) at 2.20 eV.", "At a charge of +2, it has 4 P at 2.41 Å, where In had 4 P at 2.54 Å. At a charge of +1, with one unpaired electron and 81% of the atoms' spin on one Nb, it has 4 P at 2.44 Å, where In had 4 P at 2.54 Å. At a charge of 0, with two unpaired electrons and 74% of the atoms' spin on one Nb, it has 4 P at 2.47 Å, where In had 4 P at 2.54 Å. At a charge of −1, with three unpaired electrons and 63% of the atoms' spin on one Nb, it has 4 P at 2.48 Å, where In had 4 P at 2.54 Å.", "The defect's own relaxation in HSE06 gained 0.02 eV at +2, 0.01 eV at +1, 0.01 eV at 0, 0.01 eV at −1, 0.02 eV at −2, 0.01 eV at −3 and 0.09 eV at −4.", "At a charge of +1 the defect can capture an electron from the conduction-band bottom, which frees 1.40 eV. The atoms then move, by 1.2 amu^½ Å in mass-weighted distance, and give 0.16 eV to phonons, so the emission peaks at 1.24 eV. Of that relaxation, 0.05 eV is the correction for the cell's size, mostly for the ions' polarisation beyond it. The motion and its forces are only those within the cell. By the forces that set off that motion, the phonons' mean energy is 39 meV, and so the Huang–Rhys factor is 4.1. That makes the band 0.19 eV wide at half its height in the cold, and 0.23 eV at 300 K. The two states' parabolas cross 2.4 eV up, which is the classical barrier to capture without light. Any error in HSE06's gap passes into these energies. Stiff modes rule the phonons' mean energy, so the Huang–Rhys factor is a lower bound. This isn't the light of a transition within Nb's own d or f shells, which wasn't calculated. This hybrid's light, as it's calculated here, wasn't checked against measurement.", "Where Nb has a partly filled d or f shell, its levels are less sure, since its starting structures and spins come from semilocal functionals, and a hybrid too can misplace such a shell. That near the valence-band top, and at so high a charge, (+2/+1) may not lie in the gap at all, given the error of the correction for the cell's size.", "The level (0/−1) lies so near the conduction-band bottom that the charge −1 may not be stable."], "on DD-RSH-CAM": ["Our DFT code then relaxed the perfect cell and seven of the defect's structures in DD-RSH-CAM, on the same lattice. The perfect cell's atoms moved by up to 0.01 Å, which gained 0.00 eV, and the defect's structures were given the same moves beforehand. The valence-band top and the gap of 2.38 eV are DD-RSH-CAM's by our DFT code for the crystal's own cell, whose atoms were relaxed likewise, but on a k-mesh and with its symmetry kept. That hardly changed the gap. DD-RSH-CAM's share of exact exchange falls from 100% at short range to 12% at long range, which is the inverse of the crystal's electronic permittivity, and is half way between at 0.4 Å.", "At each structure's end our DFT code searched for a lower electronic state, with the net spin free. The atoms were held in that search, so it can miss a state that is lower only once they have moved. At a charge of −4 the state that counts is that search's, with two unpaired electrons, and lies 0.09 eV below the state with no net spin from which the search began, which is part of its gain on relaxing.", "With r²SCAN, VASP also relaxed the states that are stable or nearly so in a larger supercell, of 96 atoms whose images lie 13.9 Å apart, and corrected them likewise. That changed their energies by +0.01 eV at +2, +0.05 eV at +1, +0.12 eV at 0 and +0.20 eV at −1. DD-RSH-CAM wasn't run in that cell, and its energies at those charges are given the same changes. Any other charge takes the change of the nearest one that was repeated.", "As the Fermi level rises through the gap, the defect's charge goes from +2 to +1, then 0, then −1. (+2/+1) lies 0.16 eV above the valence-band top and 2.22 eV below the conduction-band bottom. (+1/0) lies 0.91 eV above the valence-band top and 1.47 eV below the conduction-band bottom. (0/−1) lies 2.23 eV above the valence-band top and 0.15 eV below the conduction-band bottom.", "Counting from the valence-band top, the study from r²SCAN's energies, in HSE06's gap of 2.3 eV, has (+2/+1) at 0.26 eV; (+1/0) at 0.95 eV; (0/−1) at 2.20 eV. That puts (+2/+1) 2.00 eV, (+1/0) 1.32 eV and (0/−1) 0.06 eV below HSE06's conduction-band bottom.", "At a charge of +2, it has 4 P at 2.41 Å, where In had 4 P at 2.54 Å. At a charge of +1, with one unpaired electron and 83% of the atoms' spin on one Nb, it has 4 P at 2.44 Å, where In had 4 P at 2.54 Å. At a charge of 0, with two unpaired electrons and 75% of the atoms' spin on one Nb, it has 4 P at 2.46 Å, where In had 4 P at 2.54 Å. At a charge of −1, with three unpaired electrons and 63% of the atoms' spin on one Nb, it has 4 P at 2.48 Å, where In had 4 P at 2.54 Å.", "The defect's own relaxation in DD-RSH-CAM gained 0.03 eV at +2, 0.02 eV at +1, 0.01 eV at 0, 0.01 eV at −1, 0.03 eV at −2, 0.01 eV at −3 and 0.11 eV at −4.", "At a charge of +1 the defect can capture an electron from the conduction-band bottom, which frees 1.47 eV. The atoms then move, by 1.3 amu^½ Å in mass-weighted distance, and give 0.16 eV to phonons, so the emission peaks at 1.31 eV. Of that relaxation, 0.05 eV is the correction for the cell's size, mostly for the ions' polarisation beyond it. The motion and its forces are only those within the cell. By the forces that set off that motion, the phonons' mean energy is 39 meV, and so the Huang–Rhys factor is 4.0. That makes the band 0.18 eV wide at half its height in the cold, and 0.23 eV at 300 K. The two states' parabolas cross 2.8 eV up, which is the classical barrier to capture without light. Any error in DD-RSH-CAM's gap passes into these energies. Stiff modes rule the phonons' mean energy, so the Huang–Rhys factor is a lower bound. This isn't the light of a transition within Nb's own d or f shells, which wasn't calculated. This hybrid's light, as it's calculated here, wasn't checked against measurement.", "Where Nb has a partly filled d or f shell, its levels are less sure, since its starting structures and spins come from semilocal functionals, and a hybrid too can misplace such a shell. That near the valence-band top, and at so high a charge, (+2/+1) may not lie in the gap at all, given the error of the correction for the cell's size."]}, "run_times": ["HSE06 single point, with a search for lower states, in our DFT code, 2 runs (48 atoms): 66 to 275 s each on 8 vCPUs (AMD EPYC, Intel Xeon).", "HSE06 relaxation, with a search for lower states, in our DFT code, 8 runs (48 atoms): 31 to 508 s each on 8 vCPUs (AMD EPYC, Intel Xeon).", "HSE06 band edges of the host in our DFT code (4 atoms): 3 s on 16 vCPUs (AMD EPYC).", "HSE06 relaxation of the host's own cell in our DFT code (4 atoms): 10 s on 8 vCPUs (Intel Xeon).", "HSE06 band edges of the host in our DFT code (4 atoms): 5 s on 8 vCPUs (AMD EPYC).", "DD-RSH-CAM single point, with a search for lower states, in our DFT code, 2 runs (48 atoms): 85 to 414 s each on 8 vCPUs (AMD EPYC, Intel Xeon).", "DD-RSH-CAM relaxation, with a search for lower states, in our DFT code, 8 runs (48 atoms): 56 to 518 s each on 8 vCPUs (AMD EPYC, Intel Xeon).", "DD-RSH-CAM band edges of the host in our DFT code (4 atoms): 5 s on 16 vCPUs (AMD EPYC).", "DD-RSH-CAM relaxation of the host's own cell in our DFT code (4 atoms): 28 s on 8 vCPUs (Intel Xeon).", "DD-RSH-CAM band edges of the host in our DFT code (4 atoms): 12 s on 8 vCPUs (Intel Xeon).", "HSE06 single point of a reference in our DFT code, 2 runs (1 atoms): 15 to 20 s each on 8 vCPUs (AMD EPYC).", "r²SCAN single point, with a search for lower states, in our DFT code, 5 runs (48 atoms): 29 to 80 s each on 8 vCPUs (AMD EPYC, Intel Xeon).", "r²SCAN single point of a reference in our DFT code, 2 runs (1 atoms): 4 s each on 8 vCPUs (AMD EPYC).", "G₀W₀ of the host in our DFT code (4 atoms): 7 s on 16 vCPUs (AMD EPYC).", "G₀W₀ of a doped supercell in our DFT code (48 atoms): 42 s on 16 vCPUs (AMD EPYC)."]}